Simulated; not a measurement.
{"formula": "Cd(NH3)2B6O10N2H6", "space_group": "Fdd2", "property": "surface energy and band edges", "of": {"face": "(1 1 0)", "termination": "H (out of NH4B2O2), with half a plane of O at 0.42 Å, B at 0.76 Å, NH3B2O2 (out of NH4B2O2) at 0.97 Å and H2O2 at 1.28 Å beneath it as cut"}, "method": {"name": "r²SCAN+rVV10 on a slab, with HSE06 for the band edges that are marked so", "program": "dft", "known_error": "In our tests on ten faces, ionisation energies were on average 0.4 eV off in HSE06 and 0.8 in r²SCAN, and up to 1.1 and 1.7 too low (MgO), and seven faces' affinities 0.3 and 0.4 eV off on average, and up to 0.9 and 1.2; the surface energy is untested."}, "notes": ["The cut parts groups that share a corner in the crystal, and leaves the bridging O on only one of them. Such a face may bond again in a way that wasn't found, and lie much lower.", "The band edges are the crystal's own, and leave out the face's states in the gap.", "Layers, chains or molecules can stay where the learned potential left them, with forces under the limit, so the outer atoms' moves are unsure.", "The cut isn't flat, but goes round some atoms.", "The cut breaks 3.6 B–O (1.46 Å) and 3.6 Cd–O (2.51 Å) bonds per nm², besides 7.2 H···O (1.83 to 2.00 Å) hydrogen bonds, for the two new faces together.", "The slab is bare and stoichiometric. A learned potential (PET-OMat) chose its cut and starting positions, from which r²SCAN+rVV10 relaxed it, with its middle held. A reconstruction may have been missed.", "The remaining notes are on the crystal's structure and ground state.", "The gap in r²SCAN+rVV10 is typically 20 to 30% too narrow, by our tests."], "caution": "Some of these results are doubtful; see the notes after them.", "structure": {"cell": {"a": 9.636, "b": 23.421, "c": 8.816}, "sites": [["Cd", "8a", 0, 0, 0.0055], ["B", "16b", 0.0237, 0.0694, 0.7021], ["B", "16b", 0.0474, 0.24, 0.9942], ["B", "16b", 0.0923, 0.2758, 0.7367], ["O", "16b", 0, 0.2514, 0.8362], ["O", "16b", 0.0486, 0.0577, 0.5403], ["O", "16b", 0.0775, 0.2703, 0.5839], ["O", "16b", 0.1186, 0.4379, 0.2497], ["O", "16b", 0.1225, 0.0395, 0.8003], ["N", "16b", 0.0073, 0.416, 0.6354], ["N", "16b", 0.0501, 0.1362, 0.7209], ["H", "16b", 0.0169, 0.3385, 0.1586], ["H", "16b", 0.0371, 0.1204, 0.0923], ["H", "16b", 0.042, 0.1501, 0.8312], ["H", "16b", 0.0464, 0.0713, 0.23], ["H", "16b", 0.1018, 0.3992, 0.943], ["H", "16b", 0.1063, 0.4067, 0.6656]], "relaxed_in": "r²SCAN+rVV10", "starting_structure": "a calculated one from the Materials Project", "slab": {"atoms": 330, "thickness_A": 22.3, "surface_cell": {"a": 8.82, "b": 12.66, "gamma": 90.0}}}, "values": {"surface_energy_J_per_m2": 0.77, "ionisation_energy_eV": 7.02, "electron_affinity_eV": 2.17, "ionisation_energy_hse06_eV": 7.87, "electron_affinity_hse06_eV": 1.72, "gap_at_face_eV": 3.62, "filled_surface_states_above_valence_top_eV": 1.23, "tensile_surface_stress_averaged_over_directions_N_per_m": 0.3, "outer_atoms_move_out_from_slab_middle_A": {"H": 0.06}}, "ground_state": {"method": "r²SCAN+rVV10", "program": "dft", "energy_above_hull_meV_per_atom": 0, "magnetic_order": "none"}, "notes_on_the_results": {"notes": ["Relaxing moves H atoms by up to 2.1 Å, so the values are of a face that has rearranged, and may no longer end as it was cut.", "The face's states suggest that broken B–O bonds are left dangling, and a face that rebonds can have a far lower energy and other band edges."]}, "run_times": {"this_property": ["The learned potential PET-OMat, first guess at the structure, which DFT may not use (66 atoms): 17 s on 4 vCPUs (Intel Xeon).", "The learned potential PET-OMat, screening and relaxations of candidate slabs, 6 runs: from 10 s (at most 128 atoms) to 35 min (at most 200 atoms, 9 faces) on 16 vCPUs (AMD EPYC), summing to 67 min.", "r²SCAN+rVV10 relaxation in a fixed cell, 8 runs (cell with vacuum): from 56 s (66 atoms, 9 k-points, 12 steps) to 4.0 min (330 atoms, 4 k-points, 8 steps) on 16 vCPUs (Intel Xeon), summing to 16 min.", "r²SCAN+rVV10 single point, 15 runs: from 10 s (66 atoms, 4 k-points, cell with vacuum) to 2.7 min (330 atoms, 6 k-points, cell with vacuum) on 16 vCPUs (Intel Xeon), summing to 14 min.", "r²SCAN+rVV10 single point with band energies, 6 runs: from 9 s (66 atoms, 15 k-points, bands at 1 k-point) to 11 min (330 atoms, 6 k-points, bands at 17 k-points, cell with vacuum) on 16 vCPUs (Intel Xeon), summing to 24 min.", "HSE06 single point, 5 runs: from 29 s (66 atoms, 15 k-points) to 3.2 min (198 atoms, 2 k-points, cell with vacuum) on 16 vCPUs, summing to 8.7 min.", "Together these used 34 vCPU-hours.", "These runs were for 4 cuts of its faces together."]}}